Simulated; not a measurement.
{"formula": "AgIn(SeO4)2", "space_group": "C2/m", "property": "band gap", "method": {"name": "HSE06, without phonons or spin–orbit coupling, but for the values that name the coupling", "program": "dft", "known_error": "In our tests on 80 compounds of Cu or Ag, HSE06 missed the measured gap by 0.35 eV on average, and was usually too narrow."}, "notes": ["Coordinates of k are in the reciprocal axes of the conventional cell."], "values": {"band_gap_eV": 2.81, "gap_type": "indirect", "valence_top_at": "zone-boundary point k = (0.5, 0.5, 0)", "conduction_bottom_at": "Γ", "least_direct_gap_eV": 3.01, "least_direct_gap_at": "Γ", "band_gap_with_spin_orbit_eV": 2.76}, "structure": {"cell": {"a": 8.428, "b": 5.609, "c": 7.409, "beta": 89.22}, "sites": [["Ag", "2a", 0, 0, 0], ["In", "2c", 0, 0, 0.5], ["Se", "4i", 0.3625, 0, 0.2715], ["O", "4i", 0.2494, 0, 0.4555], ["O", "4i", 0.273, 0, 0.0809], ["O", "8j", 0.021, 0.2602, 0.715]], "relaxed_in": "r²SCAN", "starting_structure": "a calculated one, made by putting other elements into a structure from the Materials Project or the Crystallography Open Database and relaxing it with the learned potential PET-OMat"}, "ground_state": {"method": "r²SCAN", "program": "dft", "energy_above_hull_meV_per_atom": 1, "band_gap_eV": 1.5, "magnetic_order": "none"}, "notes_on_the_results": {"notes": ["The gap with spin–orbit coupling is HSE06's, less the 0.05 eV that the coupling takes from the gap in r²SCAN on this structure."]}, "run_times": {"this_property": ["HSE06 single point with band energies (12 atoms, 108 k-points, bands at 3 k-points): 35 s on 16 vCPUs (AMD EPYC).", "r²SCAN+SOC single point with band energies (12 atoms, 48 k-points, with a search for the band edges over many further k-points): 13 s on 16 vCPUs (AMD EPYC).", "Together these used 13 vCPU-minutes.", "Of these, the runs added for a study of the band edges with spin–orbit coupling (methods run: r²SCAN+SOC) used 3.5 vCPU-minutes.", "A calculation may also rest on runs that weren't added for it."]}}